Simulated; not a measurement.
{"formula": "YMgScS4", "space_group": "Imma", "property": "Bader charges", "method": {"name": "r²SCAN, with Bader's analysis of the density", "program": "our DFT code", "known_error": "In our tests on over 100 crystals, our DFT code's and VASP's mean charges of an element differed by 0.01 e in the median, and by about 0.3 e at most, in perchlorates, where our DFT code's match a calculation with all the electrons."}, "notes": ["A Bader charge is not an oxidation state: in a salt it's usually smaller, and in an alloy it also counts how the atoms share the space.", "Our own script averages the atoms' charges, and gives any maximum of the density on a bond between two like atoms of a non-metal or metalloid to those atoms.", "The remaining notes are on the crystal's structure and ground state.", "The gap in r²SCAN is typically 20 to 30% too narrow, by our tests."], "values": {"mean_charges_e": {"Y": 2.04, "Mg": 1.69, "Sc": 1.91, "S": -1.41}, "mean_basin_volumes_Å3": {"Y": 14.1, "Mg": 6.7, "Sc": 10.2, "S": 32.7}}, "structure": {"cell": {"a": 7.642, "b": 7.774, "c": 10.908}, "sites": [["Y", "4a", 0, 0, 0], ["Mg", "4e", 0, 0.25, 0.6256], ["Sc", "4c", 0.25, 0.25, 0.25], ["S", "8h", 0, 0.0197, 0.2496], ["S", "8i", 0.246, 0.25, 0.0124]], "relaxed_in": "r²SCAN", "starting_structure": "a calculated one from the Alexandria database"}, "ground_state": {"method": "r²SCAN", "program": "our DFT code", "energy_above_hull_meV_per_atom": 16, "magnetic_order": "none"}, "run_times": {"this_property": ["Our DFT code, r²SCAN single point with Bader charges (14 atoms, 5×5×5 k-mesh): 15 s on 4 vCPUs (AMD EPYC)."]}}